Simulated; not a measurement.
{"formula": "Fr2ICl", "space_group": "R-3m", "property": "band gap", "method": {"name": "HSE06, without phonons or spin–orbit coupling, but for the values that name the coupling", "program": "dft"}, "notes": ["The change that spin–orbit coupling makes to the gap is from HSE06 made self-consistent with it.", "The remaining notes are on the crystal's structure and ground state.", "Nearly all the compounds of Fr from which the hull is built are copies of like elements' compounds, so a missing competing phase is likelier than usual."], "values": {"band_gap_eV": 4.61, "gap_type": "direct", "valence_top_at": "Γ", "conduction_bottom_at": "Γ", "least_direct_gap_eV": 4.61, "band_gap_with_spin_orbit_eV": 4.26, "least_direct_gap_with_spin_orbit_eV": 4.26}, "structure": {"cell": {"a": 5.25, "c": 25.731}, "sites": [["Fr", "6c", 0, 0, 0.2396], ["I", "3a", 0, 0, 0], ["Cl", "3b", 0, 0, 0.5]], "relaxed_in": "r²SCAN+rVV10", "starting_structure": "a guess, made by putting other elements into another crystal's structure, with its cell estimated from like compounds, by learned potentials and a fit to DFT's volumes"}, "ground_state": {"method": "r²SCAN+rVV10", "program": "dft", "energy_above_hull_meV_per_atom": 60, "band_gap_eV": 4.04, "band_gap_with_spin_orbit_eV": 3.73, "magnetic_order": "none"}, "notes_on_the_results": {"on_the_method": {"known_error": "In our tests on ten ionic halides to which it gave 4 to 6 eV, HSE06 was 1.1 to 2.6 eV narrower than the measured band gap."}}, "run_times": {"this_property": ["HSE06 single point with band energies (4 atoms, 36 k-points, bands at 2 k-points): 10 s on 16 vCPUs (Intel Xeon).", "HSE06 single point (4 atoms, 25 k-points): 7 s on 16 vCPUs (Intel Xeon).", "HSE06+SOC single point (4 atoms, 25 k-points): 3.2 min on 16 vCPUs (Intel Xeon).", "Together these used 55 vCPU-minutes."]}}